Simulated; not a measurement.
{"formula": "WP", "space_group": "Pnma", "property": "relaxed structure and formation energy", "method": {"name": "r²SCAN", "program": "our DFT code", "known_error": "On compounds other than oxides and halides in our tests, it missed measured formation enthalpies by 0.06 eV per atom and volumes by 1.6% on average. Its competing phases and elements may have used any of our builds. Put on one zero, their energies agreed within 0.13 meV per atom in nine of ten, but about one magnetic run in fifty ended in another state."}, "notes": ["A learned potential took the relaxation's first steps, and DFT finished it. No distortion of lower symmetry was looked for, except any that an order of spins or orbitals brings, so the crystal may be unstable against one.", "The values with spin–orbit coupling rest on a further run, with no atom moved. All the others leave it out. In our tests on six compounds, our DFT code and VASP differed by 0.01 eV per atom on average in the coupling's effect on the formation energy.", "The hull is built from a list of measured and predicted phases of these elements, in the same method. Most of those were relaxed by a learned potential and then loosely by DFT, which in a few left the potential's cell as it was.", "In our tests the cohesive energies of 22 transition metals missed by 0.4 eV per atom on average, and a compound carries its elements' errors in proportion.", "The states at the Fermi level are averaged over about 0.1 eV.", "The formation energy is relative to bcc W and black P (measured enthalpies usually start from red P or else from white P, which lies higher).", "A real form can lie above another if it is made at high pressure or temperature. DFT can also misrank two forms, as r²SCAN puts rutile above anatase, and hcp Co above bcc."], "values": {"formation_energy_eV_per_atom": -0.393, "energy_above_hull_meV_per_atom": 34, "cohesive_energy_eV_per_atom": 6.07, "band_gap_eV": 0.0, "states_at_fermi_level_per_eV_per_atom": 0.37, "unenhanced_sommerfeld_coefficient_mJ_per_K2_per_mol_of_atoms": 0.87, "density_g_per_cm3": 12.27, "volume_Å3_per_atom": 14.54, "magnetic_order": "none", "formation_energy_with_spin_orbit_eV_per_atom": -0.37, "band_gap_with_spin_orbit_eV": 0.0, "states_at_fermi_level_with_spin_orbit_per_eV_per_atom": 0.38, "dimensions_of_bonding": 3, "is_polar": false, "nearest_neighbours_Å": {"W–P": 2.46}, "neighbours": {"W": "6 P at 2.46 to 2.56 Å and 6 W (2 at 2.85, 2 at 2.97 and 2 at 3.26 Å) [WP₆ octahedron, angles 67 to 110°]", "P": "6 W at 2.46 to 2.56 Å and 2 P at 2.81 Å"}, "lowest_mixture_of_other_formulas": [{"formula": "W2P3", "space_group": "C2/m", "share_of_atoms": 0.833, "formation_energy_eV_per_atom": -0.399, "structure_is_by_analogy": true}, {"formula": "W", "share_of_atoms": 0.167}], "energy_above_that_mixture_meV_per_atom": -60}, "measured": ["The measured Debye temperature is 472 K, from the low-temperature heat capacity, on a single crystal (Campbell et al., Materials, 2025).", "The measured electron–phonon coupling is 0.453, from the critical temperature and a μ* of 0.13, by McMillan's formula, on a single crystal (Liu et al., arXiv:1901.04662, 2019).", "The measured superconducting critical temperature is 0.84 K, by electrical resistivity, on a single crystal (Liu et al., arXiv:1901.04662, 2019).", "Measured: density 12.3 g/cm³ (MnP-type).", "Measured: density 12.06 g/cm³ (MnP type, direct density measurement).", "Measured: volume 14.39 Å³/atom (diffraction)."], "structure": {"cell": {"a": 5.738, "b": 3.265, "c": 6.208}, "sites": [["W", "4c", 0.0137, 0.25, 0.1875], ["P", "4c", 0.1851, 0.25, 0.5673]], "relaxed_in": "r²SCAN", "before_relaxation": {"source": "a calculated one from the Materials Project", "space_group": "Pnma", "cell": {"a": 5.742, "b": 3.271, "c": 6.203}, "sites": [["W", "4c", 0.0137, 0.25, 0.1872], ["P", "4c", 0.1856, 0.25, 0.5678]]}}, "notes_on_the_results": {"notes": ["Through its 6 P, W shares faces with 2 W, edges with 6 W, and corners with 12 W (W–P–W 123 to 138°).", "The crystal lies 34 meV per atom above another structure of this formula, one built by analogy with a form of MoP, in space group P-6m2. That structure has a formation energy of −0.426 eV per atom and 14.5 Å³ per atom, and is listed with 2 atoms in its primitive cell. On its own mesh of k-points, that structure's gap is zero in r²SCAN.", "The relaxed crystal is itself among the listed phases, one from the Materials Project, and the Materials Project or the COD lists a sample in its space group.", "No lower state came from starting with parallel spins."]}, "run_times": {"relaxation_and_ground_state": ["Our DFT code, r²SCAN single point, 5 runs (8 atoms): from 7 s (270 k-points, light settings) to 19 s (270 k-points, spin-polarised, light settings) on 4 vCPUs, summing to 68 s.", "Our DFT code, r²SCAN relaxation, 2 runs (8 atoms): 15 s (320 k-points, 7 steps) and 15 s (792 k-points, 4 steps) on 4 vCPUs.", "Our DFT code, r²SCAN single point with band energies (8 atoms, 400 k-points, bands at 325 k-points): 14 s on 4 vCPUs (Intel Xeon 6975P-C).", "Our DFT code, r²SCAN single point with density of states (8 atoms, 225 k-points, 1,800-point k-mesh for the density of states): 13 s on 4 vCPUs (Intel Xeon Platinum 8488C).", "Our DFT code, r²SCAN+SOC single point with density of states (8 atoms, 225 k-points, 1,800-point k-mesh for the density of states): 16 s on 16 vCPUs (AMD EPYC).", "Together these used 13 vCPU-minutes."]}}